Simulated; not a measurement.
{"formula": "PdZr3S6", "space_group": "R-3", "property": "orbital make-up of the electronic states", "method": {"name": "r²SCAN, with Löwdin's projections of the states", "program": "our DFT code", "known_error": "In our tests on 61 crystals, our DFT code and VASP agreed within 0.05 eV on a centre and 1 point on a share nine times in ten, but another choice of orbitals often changes a share by 10 to 60% of itself, and typically moves a centre by 0.1 eV, or by 0.3 for an early metal's d and 0.7 for a metal's p."}, "notes": ["Our DFT code projects the states on free atoms' orbitals, made orthogonal by Löwdin's method, and our own script averages over energy, so counts and shares are approximate.", "A shell's centre is the mean energy of the middle 80% of its filled states, over all its element's atoms, and its marks are the means around their 10% and 90% points. Its count includes its share of the bonds, so a formally empty shell has one too.", "Energies are from the Fermi level, and states are counted down to −12 eV, or −17 for Zr 4d and S 3p. A shell may have gaps between its marks, so its centre is a mean and needn't be a level. Weight in a distant band can pull a mark far out, and the centre too.", "Densities of states are of both spins, and are converged to about 5%, except beside narrow peaks and in dips. Those at the Fermi level are averaged over about 0.1 eV, so beside a steep edge they take in its tail.", "The rest of the states lies in shells that aren't named, such as most elements' outer s, or in no orbital, as between the atoms. Most metals' empty p shells aren't projected on, so their neighbours' counts and shares take in part of that weight."], "caution": "The crystal's structure or ground state is in some doubt; see the notes after the results.", "structure": {"cell": {"a": 6.342, "c": 18.006}, "sites": [["Pd", "3a", 0, 0, 0], ["Zr", "3b", 0, 0, 0.5], ["Zr", "6c", 0, 0, 0.1724], ["S", "18f", 0.0022, 0.3387, 0.7515]], "relaxed_in": "r²SCAN", "starting_structure": "a calculated one from the Alexandria database"}, "values": {"filled_shells": {"Pd 4d": {"electrons_per_atom": 9.1, "centre_eV": -2.41, "lower_mark_eV": -4.9, "upper_mark_eV": -0.6}, "Zr 4d": {"electrons_per_atom": 2.7, "centre_eV": null, "lower_mark_eV": null, "upper_mark_eV": -1.1}, "S 3p": {"electrons_per_atom": 4.6, "centre_eV": -3.88, "lower_mark_eV": -5.5, "upper_mark_eV": -1.9}}, "states_at_the_fermi_level_per_eV_per_atom": 0.12, "mean_states_per_eV_per_atom_in_ranges_from_the_fermi_level": {"−1.5 to 0 eV": 0.29, "−0.3 to 0 eV": 0.21, "0 to 0.3 eV": 0.14, "0 to 1.5 eV": 0.45}, "shares_at_the_fermi_level_percent": {"Zr 4d": 34, "S 3p": 31, "Pd 4d": 29, "the rest": 6}, "states_at_the_fermi_level_per_eV_per_atom_of_its_element": {"Pd 4d": 0.36, "Zr 4d": 0.14, "S 3p": 0.064}}, "ground_state": {"method": "r²SCAN", "program": "our DFT code", "energy_above_hull_meV_per_atom": 28, "magnetic_order": "none"}, "notes_on_the_results": {"notes": ["Part of Zr 4d lies far down, among the s bands, which pull its lower mark down to −10.7 eV, and can pull its centre too, which comes out at −4.24 eV, so neither is given as a value.", "Within 1.5 eV of the Fermi level the density of states, per eV and atom and averaged over about 0.1 eV, is highest (0.78) at +1.00 eV. Unaveraged, it is under 0.002, as in a gap or a very light band, from about −1.36 to −1.01 eV.", "The remaining notes are on the crystal's structure and ground state.", "The ground state's bands, in r²SCAN, touch or overlap only slightly, and that functional can close a real gap."]}, "run_times": {"this_property": ["Our DFT code, r²SCAN single point with density of states (10 atoms, 6×6×6 k-mesh, 13×13×13 k-mesh for the density of states): 25 s on 16 vCPUs (AMD EPYC)."]}}